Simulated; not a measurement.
{"formula": "La3Y2Bi3", "space_group": "P6_3/mcm", "property": "Bader charges", "method": {"name": "r²SCAN+rVV10, with Bader's analysis of the density", "program": "our DFT code", "known_error": "In our tests on over 100 crystals, our DFT code's and VASP's mean charges of an element differed by 0.01 e in the median, and by about 0.3 e at most, in perchlorates, where our DFT code's match a calculation with all the electrons."}, "notes": ["A Bader charge is not an oxidation state: in a salt it's usually smaller, and in an alloy it also counts how the atoms share the space.", "Our own script averages the atoms' charges, and gives any maximum of the density on a bond between two like atoms of a non-metal or metalloid to those atoms.", "Electrons between the atoms, as in an electride, count as an atom's unless the density has a maximum there.", "The values leave out spin–orbit coupling.", "The remaining notes are on the crystal's structure and ground state.", "r²SCAN+rVV10 can give a metal moments that are too large, or that the real one lacks, and can choose the wrong order."], "caution": "The crystal's structure or ground state is in some doubt; see the notes after the results.", "values": {"mean_charges_e": {"La": 1.07, "Y": 1.23, "Bi": -1.81}, "mean_basin_volumes_Å3": {"La": 29.1, "Y": 20.2, "Bi": 41.8}, "electrons_outside_the_atoms_per_formula_unit": 0.24}, "structure": {"cell": {"a": 9.464, "c": 6.618}, "sites": [["La", "6g", 0.2493, 0, 0.25], ["Y", "4d", "1/3", "2/3", 0], ["Bi", "6g", 0.6068, 0, 0.25]], "relaxed_in": "r²SCAN+rVV10", "starting_structure": "a calculated one from the Alexandria database"}, "ground_state": {"method": "r²SCAN+rVV10", "program": "our DFT code", "energy_above_hull_meV_per_atom": 36, "magnetic_order": "antiferromagnetic", "kind_of_order_is_decided_in_this_method": false}, "notes_on_the_results": {"notes": ["The density has maxima away from the nuclei, whose 0.24 electrons per formula unit belong to no atom.", "The remaining notes are on the crystal's structure and ground state.", "The magnetic order is undecided, since the lowest states are too close to rank with confidence."]}, "run_times": {"this_property": ["Our DFT code, r²SCAN+rVV10 single point with Bader charges (32 atoms, 144 k-points, spin-polarised): 8.5 min on 16 vCPUs (AMD EPYC)."]}}